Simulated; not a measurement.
{"title": "A matched pair for the selective deposition of Mo: MoCl₅, with benzaldehyde as the inhibitor, on Mo(110) and on SiO₂", "precursor": "MoCl₅ [molybdenum pentachloride]", "inhibitor": "benzaldehyde", "co-reactant": "H₂ [hydrogen]", "series": ["Selective deposition: MoCl₅ [molybdenum pentachloride], after each inhibitor, on two surfaces. The first is bare Mo(110), and the second is amorphous SiO₂ with 4.1 OH per nm²"], "method": "Plane-wave PAW DFT, on periodic slabs. Learned potentials quenched any glass and proposed the poses and paths, and r²SCAN+rVV10 refined the lowest, so it gives the structures, bond lengths and charges. The other functionals' energies are single points on those structures, with hybrids only where the slab has a gap. A lower pose or path may exist, and only a few sorts of first reaction were searched. On a layer those were up to three sorts at what is left of the surface, and one attack on the inhibitor.", "known_errors": "Such calculations failed our test of whether they predict a measured selectivity. A kinetic rule, which we fixed beforehand, turned their energies into a call of growth on one surface, on the other, or with no selectivity. It was right for 22 of 50 published cases (44%), where always saying “no selectivity” is right for 25. Of the 25 selective cases it got 6 and had 3 backwards, and it called 9 of the other 25 selective. Where all the functionals agreed it was right for 19 of 38. On 24 further cases it got 11, as does that same guess. This tests the slabs, the energies and that rule together, and says nothing of any one energy's accuracy. The simpler comparisons of rates that are given here weren't tested themselves, and neither they nor the methods' agreement should be read as a forecast of whether or where a film grows. Each surface is one small, ideal patch, which is taken to stay as it is. A rate is that of the most reactive site that was found, however scarce, so a face with few such sites can seem as reactive as one with many. Steps, grain boundaries, dirt, later reactions, the precursor's decomposition in the gas and the growth of nuclei are left out, so a ratio of first steps' rates isn't a film's selectivity. This method's transition states missed our check against measurements: r²SCAN+rVV10 put 18 of 19, mostly of small molecules on silicon and metals, lower against the gas than experiments do, and was off by 0.38 eV on average (76% of their mean size, or 3.7 decades in a rate at 250 °C), and rev-vdW-DF2 by 0.30 eV (59%). A second check judged r²SCAN+rVV10's mean errors by pass marks that we fixed beforehand. Its measurements are mostly of small molecules, and its desorptions mostly of weakly bound ones, near 200 K. The 55 free-energy barriers to desorption from metals were 22% off, mostly too high, which passes, but is no better than guessing one value for all (rev-vdW-DF2 was 30% off, mostly too low, and misses). Without Au and Ag r²SCAN+rVV10's error is 32%, which would miss. The 31 on bare oxides and graphite were 18% off, which passes (rev-vdW-DF2 was 29% off, and misses). The 20 prefactors of desorption were 1.5 decades off, mostly too high, which only just passes, but is no better than guessing one value for all. The 16 free-energy barriers to a first reaction on metals were 26% off, mostly too low, which misses (rev-vdW-DF2 was 26% off, mostly too low, and misses). The 14 free-energy barriers to a layer's decomposition on metals were 51% off, mostly too high, which misses, and is no better than guessing one value for all (rev-vdW-DF2 was 50% off, and misses). The worst was four times too high, in a perfect layer that left its fragments no free site, and 3 more layers gave no value. The 10 chances that a precursor reacts at a collision were 4.2 decades off, too high in 8, which misses, and is no better than guessing one value for all (rev-vdW-DF2 was 4.0 decades off, too high in 8, and misses). About half of those references are our estimates from the dose that saturates a face, whereas the calculation is for its best site. The 12 chances that H₂ or CH₄ reacts at a collision with a metal were 1.6 decades off, too high in 12, which passes (rev-vdW-DF2 was 1.0 decades off, too high in 10, and passes). The 43 full layers' densities were 27% off, which misses. On metals the outcome was right for 42 of 43 molecules that react on heating, and 18 of 27 that leave whole, which misses. Another 5 of its slowest cases hadn't ended. No rate was checked for a precursor of Mo, Ru or Hf, on a native oxide, or for any precursor on a layer. The SiO₂ slab isn't in its lowest form. The values here count from the slab as it was prepared, unless they say otherwise.", "definitions": "Energies are electronic ones, in eV, with no zero-point term. A binding energy, a top and a reaction energy count from the surface and the molecule apart, and are negative where they lie lower. A reaction's top is its highest saddle, or what stands in for one, and its products may lie higher still. Its barrier is that top above the whole molecule's bound state, as it's given. No barrier was searched between that state and the gas or a path's start, so the desorption barrier is taken as the binding's size. A reaction's values are those of the site where its path was followed, and its product may lie lower at another. A table of the fastest reaction's rates takes each method's own fastest at each temperature. But on a layer each reaction's way in from the gas was followed too, and gives the top where it's the harder step. A layer's loss counts from the intact layer, with any co-reactant apart. It's that of one of the better-held molecules, so a weaker one may go sooner, and the last ones later. A method that has no value for it is given r²SCAN+rVV10's in the fates. Those and the uptakes are a freshly dosed layer's, before any co-reactant. A star marks what is bound to the surface, and ·H a molecule or ligand that has taken up a hydrogen.", "rates": {"about": "Rates are by transition-state theory, from each named method's energies on r²SCAN+rVV10's structures, with a value for each temperature. The spread is the range of the methods' logarithms. rev-vdW-DF2 and optB88-vdW are close kin, so their agreement shows little. Gases are ideal, with their translation, rigid rotation, symmetry number and spin. Calculated vibrations are r²SCAN+rVV10's harmonic ones, of the whole molecule and of the surface's light atoms that it engages. A small imaginary one counts as real, and any under 50 cm⁻¹ is raised to that. Vibrations from the clean face are r²SCAN+rVV10's harmonic ones for the same sort of state without the inhibitor, so they leave out any entropy that crowding takes. Estimated vibrations come from a rule of ours, which turns a gas's rigid motions into soft vibrations and is fitted to calculated ones, so their prefactors are only typical ones. On 919 calculated states, most of them outside that fit, it misses the free energy's thermal part by 12% on average (about 13-fold in a rate at 280 °C), and by far more with bulky ligands, so it's shifted to match a like calculated state where there is one. Every site is taken to cover 0.2 nm², to match the calculated one, to ignore its neighbours and to trap each molecule that strikes it while it's empty. Desorption follows from that by detailed balance. “At once” marks a constant over kT/h, about 10¹³ s⁻¹, where this theory fails and no spread is given. A reaction's rate is how fast an unreacted site is converted for good, if that were its only reaction. A product can fall back until its by-product leaves, or until a further step uses it up, which is assumed to take a second. Only the time that a site spends unreacted is counted, so a rate can exceed that step's. A reaction with no barrier, whose product lies below the bound molecule, is taken straight from the gas, with no wait as that molecule, so its rate is an upper limit. A layer's group that leaves as a molecule counts as lost only once it's in the gas. An H atom that splits off an arriving molecule on a metal is assumed not to return. The rate includes the wait for a molecule, so it can't exceed the collisions, and methods that all reach that limit may still differ on the barrier. Tunnelling, other conformers and a weakly bound molecule's free gliding are left out, so the spread isn't the whole error. These are single steps on an ideal face, and not rates of growth.", "celsius": [250, 400, 550], "pressures_Pa": {"precursor": 10, "inhibitor": 100, "co-reactant": 100}}, "surfaces": {"Mo(110)": {"is": "bare Mo(110)", "work_function_eV": {"r²SCAN+rVV10": 4.74}}, "SiO₂": {"is": "amorphous SiO₂ with 4.1 OH per nm²", "note": "This is one patch of 1.5 nm² of one glass, whose sites differ from each other and from other patches'. It has strained small rings, and hollows about 5 Å deep.", "slab's_band_edges_from_the_vacuum_eV": {"r²SCAN+rVV10": {"highest_filled": -8.15, "lowest_empty": -1.93}, "HSE06-D3(BJ)": {"highest_filled": -9.09, "lowest_empty": -1.75}}}}, "precursor_on_the_clean_surfaces": {"Mo(110)": {"cell": "1.12 nm², 64 atoms before the gas, 3×3 k-points and 510 eV", "doubts": ["Some of these results are doubtful; see the notes after them."], "whole_molecule": {"held_by": "4 bonds between its Mo and the face's Mo and 8 bonds between its Cl and the face's Mo", "shortest_distances_Å": {"its Mo to the face's Mo": 2.58, "its Cl to the face's Mo": 2.41}, "its_most_stretched_bond": "Mo–Cl, by 16%", "bader_charge_of_the_bound_molecule_e": -1.8, "binding_energy_eV": {"r²SCAN+rVV10": -6.78, "rev-vdW-DF2": -6.31, "optB88-vdW": -6.23, "spread": "0.55 eV (8%)"}, "vibrations": "calculated", "desorption": {"log10_prefactor_per_second_at_400_C": 17.4, "log10_rate_constant_per_second": {"r²SCAN+rVV10": [-46.6, -32.3, -23.3], "rev-vdW-DF2": [-42.0, -28.8, -20.4], "optB88-vdW": [-41.3, -28.2, -19.9], "spread": [5.3, 4.1, 3.4]}}}, "fastest_reaction_by_r²SCAN+rVV10_at_400_C": {"equation": "MoCl₅ → MoCl₄* + Cl*", "doubts": ["Some of these results are doubtful; see the notes after them."], "sort": "scission of its Mo–Cl bond", "bader_charge_of_the_gas's_atoms_at_its_end_e": -2.19, "reaction_energy_eV": {"r²SCAN+rVV10": -7.56, "rev-vdW-DF2": -6.98, "optB88-vdW": -6.85, "spread": "0.71 eV (9%)"}, "vibrations": "calculated", "notes_on_the_results": {"doubts": ["No barrier was found on the path to its product, so its rate is an upper limit."]}}, "log10_rate_of_the_fastest_reaction_per_site_per_second": {"r²SCAN+rVV10": [4.1, 4.1, 4.0], "rev-vdW-DF2": [4.1, 4.1, 4.0], "optB88-vdW": [4.1, 4.1, 4.0], "spread": [0.0, 0.0, 0.0]}, "notes_on_the_results": {"doubts": ["The search for poses also met a reacted state (MoCl₅ → MoCl₃* + Cl* + Cl*) at about -7.7 eV in r²SCAN+rVV10, below the bound molecule and every product on the surface that is given. No path to it is given, so the molecule may be held more firmly than these values and rates suggest."]}}, "SiO₂": {"cell": "1.45 nm², 101 atoms before the gas, 1×1 k-points and 540 eV", "whole_molecule": {"held_by": "1 bond between its Mo and the face's O and 1 hydrogen bond between its Cl and the face's H", "shortest_distances_Å": {"its Mo to the face's O": 2.28, "its Cl to the face's H": 2.11}, "bader_charge_of_the_bound_molecule_e": -0.04, "binding_energy_eV": {"r²SCAN+rVV10": -1.08, "rev-vdW-DF2": -0.9, "optB88-vdW": -1.18, "HSE06-D3(BJ)": -1.15, "spread": "0.28 eV (26%)"}, "vibrations": "calculated", "desorption": {"log10_prefactor_per_second_at_400_C": 17.6, "log10_rate_constant_per_second": {"r²SCAN+rVV10": [8.3, 10.4, 11.7], "rev-vdW-DF2": [10.0, 11.7, 12.8], "optB88-vdW": [7.4, 9.7, 11.1], "HSE06-D3(BJ)": [7.6, 9.9, 11.3], "spread": [2.6, 2.0, 1.7]}}}, "fastest_reaction_by_r²SCAN+rVV10_at_400_C": {"equation": "O–H* + MoCl₅ → O–MoCl₄* + HCl", "doubts": ["Some of these results are doubtful; see the notes after them."], "sort": "exchange of its Cl with the face's O–H", "lengths_at_its_top_Å": {"O–H, parting": 1.83, "H–Cl, forming": 1.31, "Mo–O, forming": 1.96}, "barrier_eV": {"r²SCAN+rVV10": 0.66, "rev-vdW-DF2": 0.6, "optB88-vdW": 0.56, "HSE06-D3(BJ)": 0.64, "spread": "0.10 eV (15%)"}, "top_eV": {"r²SCAN+rVV10": -0.41, "rev-vdW-DF2": -0.31, "optB88-vdW": -0.62, "HSE06-D3(BJ)": -0.51, "spread": "0.31 eV (76%)"}, "reaction_energy_with_the_by_product_in_the_gas_eV": {"r²SCAN+rVV10": -0.2, "rev-vdW-DF2": -0.15, "optB88-vdW": -0.4, "HSE06-D3(BJ)": -0.35, "spread": "0.25 eV (125%)"}, "the_same_with_the_product_settled_to_a_lower_form_which_the_rates_do_not_use_eV": {"r²SCAN+rVV10": -0.67, "rev-vdW-DF2": -0.5, "optB88-vdW": -0.65, "HSE06-D3(BJ)": -0.72, "spread": "0.22 eV (33%)"}, "desorption_barrier_of_the_by_product_eV": {"r²SCAN+rVV10": 0.34, "rev-vdW-DF2": 0.31, "optB88-vdW": 0.4, "HSE06-D3(BJ)": 0.37, "spread": "0.09 eV (26%)"}, "vibrations": "calculated", "log10_prefactor_per_second_at_400_C": 13.3, "notes_on_the_results": {"doubts": ["Another proposed path, which might be lower, came to nothing in DFT."]}}, "log10_rate_of_the_fastest_reaction_per_site_per_second": {"r²SCAN+rVV10": [3.1, 2.3, 1.8], "rev-vdW-DF2": [2.2, 1.6, 1.2], "optB88-vdW": [4.1, 3.7, 3.1], "HSE06-D3(BJ)": [3.8, 3.0, 2.4], "spread": [1.9, 2.1, 1.9]}, "other_reactions": [{"equation": "MoCl₅ → MoCl₄* + Cl*", "no_result": "DFT followed it, but its top, its product or its rate was unsound, so its values are left out. As calculated it wasn't clearly faster than those that are given, though it might be."}]}}, "inhibitor_on_the_clean_surfaces": {"Mo(110)": {"cell": "1.12 nm², 64 atoms before the gas, 3×3 k-points and 540 eV", "whole_molecule": {"held_by": "1 bond between its O and the face's Mo and 12 bonds between its C and the face's Mo", "shortest_distances_Å": {"its O to the face's Mo": 1.98, "its C to the face's Mo": 2.17}, "its_most_stretched_bond": "O–C, by 12%", "bader_charge_of_the_bound_molecule_e": -1.69, "binding_energy_eV": {"r²SCAN+rVV10": -4.69, "rev-vdW-DF2": -4.22, "optB88-vdW": -3.94, "spread": "0.75 eV (16%)"}, "vibrations": "calculated", "desorption": {"log10_prefactor_per_second_at_400_C": 19.3, "log10_rate_constant_per_second": {"r²SCAN+rVV10": [-25.9, -15.8, -9.4], "rev-vdW-DF2": [-21.3, -12.2, -6.5], "optB88-vdW": [-18.7, -10.2, -4.8], "spread": [7.2, 5.6, 4.6]}}}, "fastest_reaction_by_r²SCAN+rVV10_at_400_C": {"equation": "benzaldehyde → C₇H₅O* + H*, by C–H scission", "doubts": ["Some of these results are doubtful; see the notes after them."], "sort": "scission of one of its C–H bonds", "lengths_at_its_top_Å": {"C–H, parting": 1.69}, "bader_charge_of_the_gas's_atoms_at_its_end_e": -2.41, "barrier_eV": {"r²SCAN+rVV10": 0.72, "rev-vdW-DF2": 0.66, "optB88-vdW": 0.7, "spread": "0.06 eV (8%)"}, "top_eV": {"r²SCAN+rVV10": -3.97, "rev-vdW-DF2": -3.55, "optB88-vdW": -3.24, "spread": "0.73 eV (18%)"}, "reaction_energy_eV": {"r²SCAN+rVV10": -4.93, "rev-vdW-DF2": -4.43, "optB88-vdW": -4.14, "spread": "0.79 eV (16%)"}, "vibrations": "calculated", "log10_prefactor_per_second_at_400_C": 13.1, "notes_on_the_results": {"doubts": ["By r²SCAN+rVV10 at 400 °C its H could return within a second, so its rate holds only if that H is carried off.", "Its reaction energy is that of a lower form of the product, to which no way was calculated."]}}, "log10_rate_of_the_fastest_reaction_per_site_per_second": {"r²SCAN+rVV10": [5.3, 5.3, 5.3], "rev-vdW-DF2": [5.3, 5.3, 5.3], "optB88-vdW": [5.3, 5.3, 5.3], "spread": [0.0, 0.0, 0.0]}}, "SiO₂": {"cell": "1.45 nm², 101 atoms before the gas, 1×1 k-points and 540 eV", "whole_molecule": {"held_by": "2 hydrogen bonds between its O and the face's H", "shortest_distances_Å": {"its O to the face's H": 1.7}, "bader_charge_of_the_bound_molecule_e": 0.08, "binding_energy_eV": {"r²SCAN+rVV10": -1.34, "rev-vdW-DF2": -1.26, "optB88-vdW": -1.52, "HSE06-D3(BJ)": -1.42, "ωB97M-V": -1.31, "spread": "0.26 eV (19%)"}, "vibrations": "calculated", "desorption": {"log10_prefactor_per_second_at_400_C": 18.3, "log10_rate_constant_per_second": {"r²SCAN+rVV10": [6.7, 9.3, 10.9], "rev-vdW-DF2": [7.4, 9.8, 11.4], "optB88-vdW": [4.9, 7.9, 9.8], "HSE06-D3(BJ)": [5.9, 8.7, 10.4], "ωB97M-V": [6.9, 9.5, 11.1], "spread": [2.5, 1.9, 1.6]}}}, "fastest_reaction_by_r²SCAN+rVV10_at_400_C": {"equation": "benzaldehyde → C₇H₆O*, with new covalent bonds", "sort": "a reaction in which the face's O–Si bond parts", "lengths_at_its_top_Å": {"O–Si, parting": 1.83, "C–O, forming": 1.92, "O–Si, forming": 1.93}, "bader_charge_of_the_gas's_atoms_at_its_end_e": -0.18, "barrier_eV": {"r²SCAN+rVV10": 2.04, "rev-vdW-DF2": 2.02, "optB88-vdW": 2.13, "HSE06-D3(BJ)": 2.19, "ωB97M-V": 2.07, "spread": "0.17 eV (8%)"}, "top_eV": {"r²SCAN+rVV10": 0.7, "rev-vdW-DF2": 0.76, "optB88-vdW": 0.6, "HSE06-D3(BJ)": 0.77, "ωB97M-V": 0.76, "spread": "0.17 eV (24%)"}, "reaction_energy_eV": {"r²SCAN+rVV10": -1.39, "rev-vdW-DF2": -1.21, "optB88-vdW": -1.41, "HSE06-D3(BJ)": -1.48, "ωB97M-V": -1.48, "spread": "0.27 eV (19%)"}, "vibrations": "calculated", "log10_prefactor_per_second_at_400_C": 12.5}, "log10_rate_of_the_fastest_reaction_per_site_per_second": {"r²SCAN+rVV10": [-6.5, -6.8, -6.7], "rev-vdW-DF2": [-7.7, -7.2, -7.7], "optB88-vdW": [-6.6, -6.0, -6.5], "HSE06-D3(BJ)": [-5.3, -7.2, -6.4], "ωB97M-V": [-5.8, -7.2, -6.4], "spread": [2.4, 1.2, 1.3]}, "other_reactions": [{"equation": "O–H* + benzaldehyde → O–(benzaldehyde·H)*", "doubts": ["Some of these results are doubtful; see the notes after them."], "r²SCAN+rVV10": {"top_eV": 0.11, "reaction_energy_eV": -0.96}, "notes_on_the_results": {"doubts": ["At 400 °C its product mostly falls back.", "Its reaction energy is that of a lower form of the product, to which no way was calculated."]}}]}}, "inhibitor_layers": {"Mo(110)": {"form": "a layer of C₇H₅O from benzaldehyde, held by O–Mo and C–Mo bonds (benzaldehyde → C₇H₅O* + ½ H₂)", "molecules_in_the_cell": 3, "molecules_per_nm2": 2.0, "height_Å": 2.9, "bonds_to_the_face": {"O–Mo": {"for_each_molecule": 1.7, "mean_Å": 2.14}, "C–Mo": {"for_each_molecule": 12.0, "mean_Å": 2.42}}, "share_of_the_face_hidden_from_above": 0.8, "widest_opening_from_above_Å": 2.3, "widest_opening_with_one_missing_Å": 6.7, "energy_of_adding_the_first_eV": {"r²SCAN+rVV10": -4.05, "rev-vdW-DF2": -3.75, "optB88-vdW": -3.48, "spread": "0.57 eV (14%)"}, "loss_by_H₂": {"equation": "C₇H₅O* + H₂ → benzaldehyde + H*", "doubts": ["Some of these results are doubtful; see the notes after them."], "top_eV": {"r²SCAN+rVV10": -0.08, "rev-vdW-DF2": -0.02, "optB88-vdW": -0.02, "spread": "0.06 eV"}, "note": "In r²SCAN+rVV10 its top is crossed far faster than this, and the rate is set by the escape of what leaves.", "reaction_energy_with_the_by_product_adsorbed_eV": {"r²SCAN+rVV10": -1.15, "rev-vdW-DF2": -0.95, "optB88-vdW": -0.88, "spread": "0.27 eV (23%)"}, "reaction_energy_with_the_by_product_in_the_gas_eV": {"r²SCAN+rVV10": 2.92, "rev-vdW-DF2": 2.67, "optB88-vdW": 2.51, "spread": "0.41 eV (14%)"}, "vibrations": "calculated", "log10_rate_per_molecule_per_second": {"r²SCAN+rVV10": [-20.7, -12.8, -8.8], "rev-vdW-DF2": [-17.0, -10.9, -7.2], "optB88-vdW": [-15.4, -9.7, -6.2], "spread": [5.3, 3.1, 2.6]}, "notes_on_the_results": {"doubts": ["One of its bonds parts where no saddle was located, so its saddle is that of another stage.", "Its saddle is very loose, or another motion's."]}}}, "SiO₂": {"form": "a layer of C₇H₇O from benzaldehyde, held by C–O bonds, in place of some of the face's H (benzaldehyde + H* → C₇H₇O*)", "molecules_in_the_cell": 5, "molecules_per_nm2": 3.4, "height_Å": 5.0, "bonds_to_the_face": {"C–O": {"for_each_molecule": 1.0, "mean_Å": 1.44}}, "hydrogen_bonds": {"its O–H to the face's O": {"for_each_molecule": 0.4, "mean_Å": 1.98}}, "share_of_the_face_hidden_from_above": 0.85, "widest_opening_from_above_Å": 2.9, "widest_opening_with_one_missing_Å": 3.8, "face's_protons_left_in_the_cell": {"O–H": 1}, "energy_of_adding_the_first_eV": {"r²SCAN+rVV10": -0.96, "rev-vdW-DF2": -0.82, "optB88-vdW": -1.01, "HSE06-D3(BJ)": -1.09, "ωB97M-V": -1.03, "spread": "0.27 eV (28%)"}, "notes_on_the_results": {"doubts": ["By r²SCAN+rVV10 this form wouldn't be taken up in 100 s at 100 Pa and then stay for a second, between 100 and 300 °C, so the layer may not form."]}}}, "precursor_on_a_full_layer": {"Mo(110)": {"cell": "1.54 nm², with 127 atoms in the slab and its layer, 2×2 k-points and a cutoff of 540 eV", "not_searched": ["No further reaction was searched, since in the learned potential the precursor reacts freely with the face itself."], "whole_molecule": {"held_by": "bonding of its Cl to the face's Mo", "shortest_distances_Å": {"its Cl to the face's Mo": 2.47}, "height_of_its_Mo_above_the_undisturbed_layer's_highest_heavy_atom_Å": 2.0, "bader_charge_of_the_bound_molecule_e": -1.25, "binding_energy_eV": {"r²SCAN+rVV10": -3.01, "rev-vdW-DF2": -2.28, "optB88-vdW": -2.43, "spread": "0.73 eV (24%)"}, "vibrations": "estimated", "desorption": {"log10_prefactor_per_second_at_400_C": 18.1, "log10_rate_constant_per_second": {"r²SCAN+rVV10": [-9.7, -3.4, 0.4], "rev-vdW-DF2": [-2.6, 2.0, 4.9], "optB88-vdW": [-4.1, 0.9, 4.0], "spread": [7.1, 5.4, 4.5]}}}, "fastest_reaction_by_r²SCAN+rVV10_at_400_C": {"equation": "MoCl₅ → MoCl₄* + Cl*", "doubts": ["Some of these results are doubtful; see the notes after them."], "sort": "scission of its Mo–Cl bond", "reaction_energy_eV": {"r²SCAN+rVV10": -5.48, "rev-vdW-DF2": -4.94, "optB88-vdW": -4.72, "spread": "0.76 eV (14%)"}, "vibrations": "from the clean face and estimated", "notes_on_the_results": {"doubts": ["No barrier was found on the path to its product, so its rate is an upper limit.", "That nothing hinders its way from the gas is the learned potential's finding alone.", "The search moved inhibitors by up to 2.6 Å across the face, and the energies include that. No barrier to those moves was calculated, so the layer may block more than this shows.", "Other bonds changed too, or an inhibitor was pushed up, and the energies include that."]}}, "log10_rate_of_the_fastest_reaction_per_site_per_second": {"r²SCAN+rVV10": [4.1, 4.1, 4.0], "rev-vdW-DF2": [4.1, 4.1, 4.0], "optB88-vdW": [4.1, 4.1, 4.0], "spread": [0.0, 0.0, 0.0]}, "other_reactions": [{"equation": "MoCl₅ → its products* (Mo–Cl parted)", "doubts": ["Some of these results are doubtful; see the notes after them."], "r²SCAN+rVV10": {"reaction_energy_eV": -3.66}, "notes_on_the_results": {"doubts": ["No barrier was found.", "That nothing hinders its way from the gas is the learned potential's finding alone."]}}]}, "SiO₂": "It wasn't calculated, since this layer isn't shown to stay at any of these temperatures, by any of the methods."}, "precursor_on_a_layer_with_one_molecule_missing": {"Mo(110)": {"cell": "1.54 nm², with 114 atoms in the slab and its layer, 2×2 k-points and a cutoff of 540 eV", "not_searched": ["No further reaction was searched, since in the learned potential the precursor reacts freely with the face itself."], "whole_molecule": "No adsorbed state in which it stays whole is given.", "fastest_reaction_by_r²SCAN+rVV10_at_400_C": {"equation": "MoCl₅ → MoCl₄* + Cl*", "doubts": ["Some of these results are doubtful; see the notes after them."], "sort": "scission of its Mo–Cl bond", "reaction_energy_eV": {"r²SCAN+rVV10": -7.38, "rev-vdW-DF2": -6.79, "optB88-vdW": -6.65, "spread": "0.73 eV (10%)"}, "vibrations": "from the clean face", "notes_on_the_results": {"doubts": ["No barrier was found on the path to its product, so its rate is an upper limit.", "That nothing hinders its way from the gas is the learned potential's finding alone.", "Other bonds changed too, or an inhibitor was pushed up, and the energies include that."]}}, "log10_rate_of_the_fastest_reaction_per_site_per_second": {"r²SCAN+rVV10": [4.1, 4.1, 4.0], "rev-vdW-DF2": [4.1, 4.1, 4.0], "optB88-vdW": [4.1, 4.1, 4.0], "spread": [0.0, 0.0, 0.0]}, "other_reactions": [{"equation": "MoCl₅ → its products* (Mo–Cl parted)", "doubts": ["Some of these results are doubtful; see the notes after them."], "r²SCAN+rVV10": {"reaction_energy_eV": -7.38}, "notes_on_the_results": {"doubts": ["No barrier was found.", "That nothing hinders its way from the gas is the learned potential's finding alone."]}}], "notes_on_the_results": {"doubts": ["No sound bound state of the whole precursor was found, but a pose reacted as DFT relaxed it."]}}, "SiO₂": "It wasn't calculated, since this layer isn't shown to stay at any of these temperatures, by any of the methods."}, "comparison": {"about": "These are calculated steps on ideal slabs, and no forecast of whether or where a film grows, even where the methods agree. A rule that we built on such steps called 22 of 50 published cases of selective deposition rightly (44%), where always saying “no selectivity” gets 25. What follows comes from the same states as the rates above. The precursor's uptake is how often an empty site gains it for at least a second. Where the bound molecule stays that long, every collision is assumed to count, less any that a calculated saddle before that state turns back. Otherwise it's the collisions times the chance of its likeliest reaction that leaves its central atom there. It has a range where a product can fall back or carry that atom off, or where the whole molecule, if it ignored its neighbours, would fill most sites but leaves within a second, as the further step that uses that state up takes a second or no time. Where r²SCAN+rVV10 has a by-product leave within that second, its calculated exit is the further step, and gives no range. By our own criterion the inhibitor stays where a lone molecule takes the layer's form within 100 s at 100 Pa, and then can't return to the gas within a second. A form that loses an H to a metal, or an acidic one to a bare metallic nitride's N or a metal's adsorbed O (whose hop to the metal is assumed), stays instead unless it's over 0.2 eV uphill in free energy, with that H adsorbed or gone as H₂ at 0.1 Pa, and always where we lack the H's energy. The layer is then taken to be complete, unless heat removes one of its molecules, or takes one over the top of a scission on a metal (other than a β hydrogen's), within a second, which may only thin it, and the precursor then has no rate. Nor has it where a form that wouldn't last crosses such a top, or loses one of two fragments other than H, sooner than it returns to the gas. Otherwise, where no form stays the surface is taken to be clean, though a few molecules may still break there, and where only another form does, whose layer wasn't calculated, the precursor has no rate. A layer is full by our own cut-off on what a further molecule gains, and a missing molecule's site is as it was before the inhibitor came. Further bonds, cross-links and reactions of a molecule's leftover ligands are left out, and only a few sorts of loss were searched. A form that has given off a by-product is assumed not to return, though on a hydroxylated oxide it might, by taking a neighbouring OH's proton.", "the_inhibitor's_fate": {"Mo(110)": {"note": "These leave out its decomposition, which has no calculated rate.", "r²SCAN+rVV10": ["stays unless it decomposes", "stays unless it decomposes", "stays unless it decomposes"], "rev-vdW-DF2": ["stays unless it decomposes", "stays unless it decomposes", "stays unless it decomposes"], "optB88-vdW": ["stays unless it decomposes", "stays unless it decomposes", "stays unless it decomposes"]}, "SiO₂": {"r²SCAN+rVV10": ["doesn't stay", "doesn't stay", "doesn't stay"], "rev-vdW-DF2": ["doesn't stay", "doesn't stay", "doesn't stay"], "optB88-vdW": ["doesn't stay", "doesn't stay", "doesn't stay"], "HSE06-D3(BJ)": ["doesn't stay", "doesn't stay", "doesn't stay"], "ωB97M-V": ["doesn't stay", "doesn't stay", "doesn't stay"]}}, "log10_of_the_precursor's_uptake_on_Mo(110)_over_that_on_SiO₂": {"without the inhibitor": {"r²SCAN+rVV10": [1.0, 1.8, 2.2], "rev-vdW-DF2": [2.0, 2.5, 2.8], "optB88-vdW": [0.0, 0.4, 1.0], "spread": [2.0, 2.1, 1.8]}}, "at_400_C": {"the inhibitor": "By r²SCAN+rVV10, on Mo(110) the inhibitor stays unless it decomposes, and on SiO₂ it doesn't stay. On Mo(110) one more molecule would still lower the free energy, by about 1.0 eV, so a real layer is probably denser, and may block better. On Mo(110) no rate is given for the layer's loss by heat. The film's own surface is like Mo(110), so in this model further doses of the inhibitor would fare on the film as they do there.", "without the inhibitor": "By r²SCAN+rVV10, on Mo(110) the precursor binds by 6.8 eV and stays, and is assumed to be taken up at every collision, which is an upper limit, as any barrier on its way in is left out. On SiO₂ the precursor is taken up by reacting (O–H* + MoCl₅ → O–MoCl₄* + HCl), at about 10^2 s⁻¹. On SiO₂ that reaction may have an easier way than the one that is given, so the rate may be too low. Its calculated uptake is at least tenfold faster on Mo(110) by r²SCAN+rVV10 and rev-vdW-DF2, but within tenfold on the two by optB88-vdW. It's over 1 s⁻¹ on both by all 3 methods."}}, "run_times": {"about": "Measured hours of all the calculations that this pair draws on, most of which other records share. A card is a GPU.", "programs": ["dft", "dft", "PET-MAD-S 1.6.0", "simple-dftd3 1.7"], "r²SCAN+rVV10": {"core_hours": 1101.05, "card_hours": 0.15}, "rev-vdW-DF2": {"core_hours": 106.54}, "optB88-vdW": {"core_hours": 85.78}, "HSE06-D3(BJ)": {"core_hours": 1.58, "card_hours": 0.13}, "ωB97M-V": {"core_hours": 0.87, "card_hours": 0.15}, "searches, and other runs": {"core_hours": 268.27, "card_hours": 0.15}}}